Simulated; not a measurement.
{"formula": "CaLaSn4", "space_group": "Cmcm", "property": "relaxed structure and formation energy", "method": {"name": "r²SCAN", "program": "dft", "known_error": "On alloys and other crystals with few anions or none in our tests, it missed measured formation enthalpies by 0.05 eV per atom and volumes by 1.5% on average. Its competing phases and elements may have used any of our builds. Put on one zero, their energies agreed within 0.13 meV per atom in nine of ten, but about one magnetic run in fifty ended in another state."}, "notes": ["A learned potential took the relaxation's first steps, and DFT finished it. No distortion of lower symmetry was looked for, except any that an order of spins or orbitals brings, so the crystal may be unstable against one.", "The values with spin–orbit coupling rest on a further run, with no atom moved. All the others leave it out.", "The hull is built from a list of measured and predicted phases of these elements, in the same method. Most of those were relaxed by a learned potential and then loosely by DFT, which in a few left the potential's cell as it was.", "The states at the Fermi level are averaged over about 0.1 eV.", "A label such as Sn1 counts that element's sites, in the structure's order.", "The formation energy is relative to fcc Ca, double hcp La and grey Sn.", "Our list of phases has no other structure of this formula, so none was compared.", "r²SCAN puts grey tin, the reference for Sn, about 0.1 eV per atom too far below white tin, the metal (against the real difference in Mehl et al., arXiv:2010.07168). So a metal's formation energy can be about 0.1 eV too high for each Sn atom, as our fit to measured intermetallics also finds, with a wide scatter. That changes its energy above the hull only where elemental Sn is a competing phase."], "structure": {"cell": {"a": 4.88, "b": 21.511, "c": 6.741}, "sites": [["Ca", "4c", 0, 0.2719, 0.25], ["La", "4c", 0, 0.5762, 0.25], ["Sn", "4a", 0, 0, 0], ["Sn", "4c", 0, 0.4217, 0.25], ["Sn", "8f", 0, 0.1508, 0.526]], "relaxed_in": "r²SCAN", "before_relaxation": {"source": "a calculated one from the Alexandria database", "space_group": "Cmcm", "cell": {"a": 4.835, "b": 21.871, "c": 6.732}, "sites": [["Ca", "4c", 0, 0.2724, 0.25], ["La", "4c", 0, 0.5749, 0.25], ["Sn", "4a", 0, 0, 0], ["Sn", "4c", 0, 0.4212, 0.25], ["Sn", "8f", 0, 0.1509, 0.5196]]}}, "values": {"formation_energy_eV_per_atom": -0.556, "energy_above_hull_meV_per_atom": 81, "cohesive_energy_eV_per_atom": 3.73, "band_gap_eV": 0.0, "states_at_fermi_level_per_eV_per_atom": 0.51, "unenhanced_sommerfeld_coefficient_mJ_per_K2_per_mol_of_atoms": 1.2, "density_g_per_cm3": 6.14, "volume_Å3_per_atom": 29.48, "magnetic_order": "none", "formation_energy_with_spin_orbit_eV_per_atom": -0.557, "band_gap_with_spin_orbit_eV": 0.0, "states_at_fermi_level_with_spin_orbit_per_eV_per_atom": 0.52, "dimensions_of_bonding": 3, "is_polar": false, "nearest_neighbours_Å": {"Sn–Sn": 3.02, "Ca–Sn": 3.2, "La–Sn": 3.32}, "neighbours": {"Ca": "7 Sn (2 at 3.20, 1 at 3.22 and 4 at 3.32 Å)", "La": "11 Sn at 3.32 to 3.46 Å", "Sn1": "8 Sn (2 at 3.25, 2 at 3.37 and 4 at 3.41 Å) and 4 La at 3.39 Å", "Sn2": "1 Ca at 3.22 Å, 8 Sn (4 at 3.27 and 4 at 3.41 Å) and 3 La (1 at 3.32 and 2 at 3.37 Å) [cuboctahedron]", "Sn3": "4 Sn (1 at 3.02, 1 at 3.25 and 2 at 3.27 Å), 3 Ca (1 at 3.20 and 2 at 3.32 Å) and 2 La at 3.46 Å"}, "lowest_mixture_of_other_formulas": [{"formula": "CaSn2", "space_group": "R-3m", "share_of_atoms": 0.5, "formation_energy_eV_per_atom": -0.548, "structure_is_by_analogy": true}, {"formula": "La3Sn5", "space_group": "Fdd2", "share_of_atoms": 0.267, "formation_energy_eV_per_atom": -0.801, "structure_is_by_analogy": true}, {"formula": "La2Sn5", "space_group": "Cmmm", "share_of_atoms": 0.233, "formation_energy_eV_per_atom": -0.641, "structure_is_from": "the Materials Project"}], "energy_above_that_mixture_meV_per_atom": 81}, "notes_on_the_results": {"notes": ["No moments survive from a start with parallel spins."]}, "run_times": {"relaxation_and_ground_state": ["The learned potential PET-MAD, first guess at the structure, which DFT may not use (12 atoms): 15 s on 4 vCPUs (AMD EPYC).", "r²SCAN single point, 2 runs (12 atoms): 10 s (144 k-points, light settings) and 24 s (36 k-points, spin-polarised) on 4 vCPUs.", "r²SCAN single point, 2 runs (12 atoms): 11 s (280 k-points) and 13 s (144 k-points, spin-polarised, light settings) on 16 vCPUs (AMD EPYC).", "r²SCAN relaxation (12 atoms, 120 k-points, 6 steps): 10 s on 16 vCPUs (AMD EPYC).", "r²SCAN single point with band energies (12 atoms, 120 k-points, bands at 125 k-points): 17 s on 16 vCPUs (AMD EPYC).", "r²SCAN single point with density of states (12 atoms, 72 k-points, 576-point k-mesh for the density of states): 16 s on 16 vCPUs (AMD EPYC).", "r²SCAN+SOC single point with density of states (12 atoms, 72 k-points, 576-point k-mesh for the density of states): 43 s on 16 vCPUs (AMD EPYC).", "Together these used 33 vCPU-minutes."]}}